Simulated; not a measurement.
{"formula": "BaIrO3", "space_group": "C2/c", "property": "relaxed structure and formation energy", "method": {"name": "r²SCAN", "program": "Our DFT code, and our DFT code for spin–orbit coupling, in r²SCAN's locally collinear form", "known_error": "On oxides and halides in our tests, it missed measured formation enthalpies by 0.07 eV per atom and volumes by 1% on average. Its competing phases and elements may have used any of our builds. Put on one zero, their energies agreed within 0.13 meV per atom in nine of ten, but about one magnetic run in fifty ended in another state."}, "notes": ["The values with spin–orbit coupling rest on a further run, with no atom moved and the spins started along c. All the others leave it out. In our tests on six compounds, our DFT code and VASP differed by 0.01 eV per atom on average in the coupling's effect on the formation energy.", "The hull is built from a list of measured and predicted phases of these elements, in the same method. Most of those were relaxed by a learned potential and then loosely by DFT, which in a few left the potential's cell as it was.", "In our tests the cohesive energies of 22 transition metals missed by 0.4 eV per atom on average, and a compound carries its elements' errors in proportion.", "The states at the Fermi level are averaged over about 0.1 eV.", "A label such as Ba1 counts that element's sites, in the structure's order.", "The measured crystal that matches it was made under high pressure, and may be only metastable at normal pressure.", "The formation energy is relative to bcc Ba, fcc Ir and O₂ molecules.", "A real form can lie above another if it is made at high pressure or temperature. DFT can also misrank two forms, as r²SCAN puts rutile above anatase, and hcp Co above bcc.", "Without a U, r²SCAN can turn an insulating oxide or halide with moments into a metal.", "The magnetic orders were compared without spin–orbit coupling, which is strong on Ir, and can change which is lowest.", "r²SCAN can give a metal moments that are too large, or that the real one lacks, and can choose the wrong order."], "values": {"formation_energy_eV_per_atom": -1.79, "energy_above_hull_meV_per_atom": 36, "cohesive_energy_eV_per_atom": 5.33, "band_gap_eV": 0.0, "states_at_fermi_level_per_eV_per_atom": 0.4, "unenhanced_sommerfeld_coefficient_mJ_per_K2_per_mol_of_atoms": 0.93, "density_g_per_cm3": 9.15, "volume_Å3_per_atom": 13.7, "magnetic_order": "ferromagnetic", "kind_of_order_is_decided_in_this_method": true, "net_moment_μB_per_formula_unit": 0.98, "formation_energy_with_spin_orbit_eV_per_atom": -1.819, "band_gap_with_spin_orbit_eV": 0.0, "states_at_fermi_level_with_spin_orbit_per_eV_per_atom": 0.44, "dimensions_of_bonding": 3, "is_polar": false, "nearest_neighbours_Å": {"Ir–O": 2.0, "Ba–O": 2.63}, "neighbours": {"Ba1": "10 O at 2.68 to 2.89 Å [2 more O at 3.39 Å]", "Ba2": "12 O at 2.63 to 3.26 Å [distorted BaO₁₂ cuboctahedron]", "Ir1": "6 O at 2.00 Å [IrO₆ octahedron]", "Ir2": "6 O at 2.01 to 2.05 Å [IrO₆ octahedron, angles 78 to 100°]", "O1 and O5": "2 Ir at 2.01 to 2.03 Å (85 to 86° apart) and 4 Ba at 2.77 to 3.08 Å", "O2 and O3": "2 Ir at 2.00 to 2.05 Å (161 to 163° apart) and 4 Ba at 2.67 to 3.26 Å", "O4": "2 Ir at 2.00 and 2.04 Å (161° apart) and 3 Ba (1 at 2.63, 1 at 2.91 and 1 at 2.93 Å)"}, "shortest_distances_of_other_pairs_Å": {"Ir–Ir": 2.76, "Ba–Ir": 3.4, "Ba–Ba": 3.9}, "lowest_mixture_of_other_formulas": [{"formula": "Ba6Ir5O16", "space_group": "Cmce", "share_of_atoms": 0.9, "formation_energy_eV_per_atom": -1.919, "structure_is_by_analogy": true}, {"formula": "IrO2", "space_group": "P4_2/mnm", "share_of_atoms": 0.1, "formation_energy_eV_per_atom": -0.949, "structure_is_from": "the Materials Project"}], "energy_above_that_mixture_meV_per_atom": 32}, "measured": ["Measured at an unlisted temperature: a = 5.748 Å, b = 9.939 Å, c = 14.358 Å and β = 91.32° (Journal of the American Chemical Society 131, 7461, 2009; COD 4124003). That crystal was made under high pressure. The relaxed volume is 0.2% larger. In the measured cell, the relaxed fractional coordinates put the farthest atom 0.34 Å from its measured place. One Ir atom's 6 nearest O in the measured crystal lie at a mean of 2.14 Å, and in the relaxed one the same atoms lie at a mean of 2.03 Å. Either the calculation or the measurement may be at fault, since published coordinates are often much less sure than the cell.", "Measured on BaIrO3 (3C): Sommerfeld coefficient 1.37 mJ/(K²·mol of atoms) (low-temperature specific heat).", "Measured: density 9.17 g/cm³ (6H, crystallographic density).", "Measured on BaIrO3 (9R, C2/m): optical gap 0.15 eV (single crystal, approximate, gap opening below the 180 K magnetic transition).", "Measured on BaIrO3 (9R, C2/m): saturation moment per atom 0.006 μB (single crystal, weak ferromagnetism, approximate, below Tc).", "Measured on BaIrO3 (Pm-3m): volume 13.79 Å³/atom (diffraction)."], "structure": {"cell": {"a": 5.76, "b": 9.903, "c": 14.415, "beta": 91.91}, "sites": [["Ba", "4e", 0, 0.0039, 0.25], ["Ba", "8f", 0.0099, 0.3335, 0.5937], ["Ir", "4a", 0, 0, 0], ["Ir", "8f", 0.0102, 0.335, 0.1546], ["O", "4e", 0, 0.4858, 0.25], ["O", "8f", 0.0465, 0.1551, 0.0872], ["O", "8f", 0.2021, 0.0888, 0.9076], ["O", "8f", 0.2197, 0.4098, 0.4428], ["O", "8f", 0.2765, 0.2367, 0.7425]], "relaxed_in": "r²SCAN", "before_relaxation": {"source": "a measured one from the Crystallography Open Database", "space_group": "C2/c", "cell": {"a": 5.748, "b": 9.939, "c": 14.358, "beta": 91.32}, "sites": [["Ba", "4e", 0, 0.0052, 0.25], ["Ba", "8f", 0.0078, 0.3349, 0.5912], ["Ir", "4a", 0, 0, 0], ["Ir", "8f", 0.0064, 0.3323, 0.1558], ["O", "4e", 0, 0.501, 0.25], ["O", "8f", 0.036, 0.154, 0.0852], ["O", "8f", 0.191, 0.09, 0.897], ["O", "8f", 0.214, 0.413, 0.451], ["O", "8f", 0.218, 0.239, 0.7427]]}}, "notes_on_the_results": {"notes": ["DFT reaches this structure both by itself and after a learned potential has taken the relaxation's first steps. No distortion of lower symmetry was looked for, except any that an order of spins or orbitals brings, so the crystal may be unstable against one.", "Through its 10 O, Ba1 shares faces with 6 Ba and 4 Ir, edges with 4 Ir, and corners with 10 Ba. Through its 12 O, Ba2 shares faces with 7 Ba and 7 Ir, and corners with 8 Ba and 3 Ir. Through its 6 O, Ir1 shares faces with 6 Ba, edges with 2 Ba, and corners with 6 Ir (Ir–O–Ir 161 to 163°). Through its 6 O, Ir2 shares faces with 6 Ba and 1 Ir, an edge with 1 Ba, and corners with 3 Ba and 3 Ir (Ir–O–Ir 161 to 163°).", "The crystal lies 36 meV per atom above another structure of this formula, one from our own calculations in space group Pnma. That structure has a formation energy of −1.826 eV per atom and 14.8 Å³ per atom, and is listed with 20 atoms in its primitive cell. On its own mesh of k-points, that structure's gap is zero in r²SCAN.", "The relaxed crystal is itself among the listed phases, one from the Materials Project, and the Materials Project or the COD lists a sample in its space group.", "Spin–orbit coupling takes its largest spin moment from 0.65 to 0.40 μB.", "The run with the coupling was started afresh, and also from larger moments. The starts ended within 0.1 meV per atom of each other, and the first is given. With the coupling, single spins ended up to 63° from their starting order and axis, so its changes include that.", "With spin–orbit coupling, Ir's spin density can point many ways within each atom, and r²SCAN has no unique form for that. The run with it takes the locally collinear form, which follows the spin's direction at each point. The gap and Ir's spin can depend strongly on that choice, and on the code. The projected form, which is our DFT code's default and takes only the spin along one axis, tends to give narrower gaps, and the multicollinear form wider ones. None is known to be the most accurate. We haven't tested this form's energies or densities of states against another code."]}, "run_times": {"relaxation_and_ground_state": ["The learned potential PET-MAD, first guess at the structure, which DFT may not use (30 atoms): 15 s on 4 vCPUs (Intel Xeon).", "Our DFT code, r²SCAN single point, 25 runs: from 9 s (30 atoms, 24 k-points, spin-polarised) to 5.4 min (120 atoms, 64 k-points, spin-polarised) on 16 vCPUs (AMD EPYC), summing to 21 min.", "Our DFT code, r²SCAN single point (60 atoms, 12 k-points, spin-polarised): 41 s on 4 vCPUs (Intel Xeon 6975P-C).", "Our DFT code, r²SCAN relaxation, 7 runs (spin-polarised): from 52 s (30 atoms, 42 k-points, 10 steps) to 7.7 min (120 atoms, 24 k-points, 13 steps) on 16 vCPUs (AMD EPYC), summing to 22 min.", "Our DFT code, r²SCAN single point, 2 runs (30 atoms, 72 k-points, spin-polarised, light settings): 58 s to 1.9 min each on 16 vCPUs (AMD EPYC).", "Our DFT code, r²SCAN single point with band energies, 2 runs (30 atoms, 256 k-points, spin-polarised): 70 s (bands at 41 k-points) and 99 s (bands at 164 k-points) on 16 vCPUs (AMD EPYC).", "Our DFT code, r²SCAN single point (30 atoms, 42 k-points, with the density of states on a finer mesh, spin-polarised): 80 s on 16 vCPUs (Intel Xeon).", "Our DFT code, r²SCAN+SOC single point, 2 runs (30 atoms, 42 k-points, with the density of states on a finer mesh): 12 to 14 min each on 16 vCPUs (Intel Xeon).", "Together these used 21 vCPU-hours."]}}